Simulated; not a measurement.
{"formula": "NiPS", "space_group": "P2_1/c", "property": "relaxed structure and formation energy", "method": {"name": "r²SCAN", "program": "dft", "known_error": "On compounds other than oxides and halides in our tests, it missed measured formation enthalpies by 0.06 eV per atom and volumes by 1.6% on average. Its competing phases and elements may have used any of our builds. Put on one zero, their energies agreed within 0.13 meV per atom in nine of ten, but about one magnetic run in fifty ended in another state."}, "notes": ["A learned potential took the relaxation's first steps, and DFT finished it. No distortion of lower symmetry was looked for, except any that an order of spins or orbitals brings, so the crystal may be unstable against one.", "The hull is built from a list of measured and predicted phases of these elements, in the same method. Most of those were relaxed by a learned potential and then loosely by DFT, which in a few left the potential's cell as it was.", "In our tests the cohesive energies of 22 transition metals missed by 0.4 eV per atom on average, and a compound carries its elements' errors in proportion.", "The states at the Fermi level are averaged over about 0.1 eV."], "caution": "Some of these results are doubtful; see the notes after them.", "values": {"formation_energy_eV_per_atom": -0.364, "energy_above_hull_meV_per_atom": 92, "cohesive_energy_eV_per_atom": 4.03, "band_gap_eV": 0.0, "states_at_fermi_level_per_eV_per_atom": 0.46, "unenhanced_sommerfeld_coefficient_mJ_per_K2_per_mol_of_atoms": 1.08, "density_g_per_cm3": 4.25, "volume_Å3_per_atom": 15.84, "magnetic_order": "none", "dimensions_of_bonding": 3, "is_polar": false, "nearest_neighbours_Å": {"P–S": 2.14, "Ni–P": 2.24}, "neighbours": {"Ni": "3 P (2 at 2.24 and 1 at 2.27 Å) and 3 S (1 at 2.26, 1 at 2.28 and 1 at 2.48 Å)", "P": "1 S at 2.14 Å and 3 Ni (2 at 2.24 and 1 at 2.27 Å)", "S": "1 P at 2.14 Å and 3 Ni (1 at 2.26, 1 at 2.28 and 1 at 2.48 Å)"}, "shortest_distances_of_other_pairs_Å": {"Ni–Ni": 3.59}, "lowest_mixture_of_other_formulas": [{"formula": "NiPS3", "space_group": "C2/m", "share_of_atoms": 0.556, "formation_energy_eV_per_atom": -0.42, "structure_is_from": "the Materials Project"}, {"formula": "Ni5P4", "space_group": "P6_3mc", "share_of_atoms": 0.333, "formation_energy_eV_per_atom": -0.504, "structure_is_from": "the Materials Project"}, {"formula": "NiP2", "space_group": "Pnnm", "share_of_atoms": 0.111, "formation_energy_eV_per_atom": -0.436, "structure_is_by_analogy": true}], "energy_above_that_mixture_meV_per_atom": 86}, "measured": ["Measured on NiPS (P213): volume 14.16 Å³/atom (diffraction)."], "structure": {"cell": {"a": 5.493, "b": 4.913, "c": 7.044, "beta": 90.75}, "sites": [["Ni", "4e", 0.2486, 0.0367, 0.3369], ["P", "4e", 0.1273, 0.1359, 0.6366], ["S", "4e", 0.3689, 0.7049, 0.1326]], "relaxed_in": "r²SCAN", "before_relaxation": {"source": "a calculated one from the Alexandria database", "space_group": "P2_1/c", "cell": {"a": 5.525, "b": 4.965, "c": 7.06, "beta": 90.7}, "sites": [["Ni", "4e", 0.249, 0.0351, 0.3349], ["P", "4e", 0.1271, 0.1355, 0.6368], ["S", "4e", 0.3693, 0.7023, 0.1339]]}}, "notes_on_the_results": {"notes": ["Through its 3 S, Ni shares an edge with 1 Ni, and corners with 4 Ni (Ni–S–Ni 119 to 143°). That count leaves out P.", "The formation energy is relative to ferromagnetic fcc Ni, black P (measured enthalpies usually start from red P or else from white P, which lies higher) and orthorhombic S₈.", "The crystal lies 92 meV per atom above another structure of this formula, one built by analogy with a form of PdPS, in space group Pbcn. That structure has a formation energy of −0.455 eV per atom and 16.1 Å³ per atom, and is listed with 24 atoms in its primitive cell. On its own mesh of k-points, that structure's gap is 0.9 eV in r²SCAN (a full calculation, which looks between those k-points, may find it up to 1 eV narrower, or closed).", "The NiP₂ in the mixture lies 20 meV per atom below a measured form, which is in space group C2/c (COD 1526196).", "Another structure of this formula, a measured one (COD 9012257) in space group P2_13, lies 59 meV per atom below the crystal.", "No lower state came from starting with parallel or opposed spins."]}, "run_times": {"relaxation_and_ground_state": ["The learned potential PET-OMat, first guess at the structure, which DFT may not use (12 atoms): 7 s on 4 vCPUs (Intel Xeon).", "r²SCAN single point, 3 runs (12 atoms): from 16 s (160 k-points, light settings) to 36 s (54 k-points, spin-polarised) on 4 vCPUs (Intel Xeon), summing to 70 s.", "r²SCAN single point, 9 runs: from 8 s to 16 s (both of those: 12 atoms, 160 k-points, spin-polarised, light settings) on 16 vCPUs, summing to 1.7 min.", "r²SCAN relaxation (12 atoms, 200 k-points, 8 steps): 22 s on 16 vCPUs (AMD EPYC).", "r²SCAN single point with band energies (12 atoms, 224 k-points, bands at 327 k-points): 8 s on 16 vCPUs (AMD EPYC).", "Together these used 41 vCPU-minutes."]}}